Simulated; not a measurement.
{"formula": "La4AsP3", "space_group": "Cmmm", "property": "surface energy and work function", "of": {"face": "(1 1 0)", "termination": "half a plane of AsP, with 2 La at 1.77 Å beneath it as cut"}, "method": {"name": "r²SCAN+rVV10 on a slab", "program": "dft", "known_error": "In our r²SCAN tests, work functions were 0.2 eV too low on average and up to 0.7 (37 faces of 16 crystals), and five elements' mean surface energies within 21% of measurement; compounds' are untested."}, "notes": ["The surface stress is rough: in our test on one face of a metal, it went from 0.8 to 1.9 N/m with the mesh and the thickness.", "The cut leaves half of one plane on each side, and a face that ends in a whole plane can have very different values.", "The cut breaks 9.4 La–As (3.06 Å) and 9.4 La–P (3.04 Å) bonds per nm², for the two new faces together.", "The slab is bare and stoichiometric. A learned potential (PET-OMat) chose its cut and starting positions, from which r²SCAN+rVV10 relaxed it. A reconstruction may have been missed, and no other thickness was tried."], "caution": "Some of these results are doubtful; see the notes after them.", "values": {"surface_energy_J_per_m2": 1.66, "work_function_eV": null, "tensile_surface_stress_averaged_over_directions_N_per_m": -0.4, "outer_atoms_move_out_from_slab_middle_A": {"P": -0.4, "As": -0.25}}, "structure": {"cell": {"a": 8.602, "b": 12.162, "c": 4.3}, "sites": [["La", "4g", 0.2466, 0, 0], ["La", "4j", 0, 0.2483, 0.5], ["As", "2c", 0.5, 0, 0.5], ["P", "2d", 0, 0, 0.5], ["P", "4e", 0.25, 0.25, 0]], "relaxed_in": "r²SCAN+rVV10", "starting_structure": "a calculated one from the Alexandria database", "slab": {"atoms": 32, "thickness_A": 14.0, "surface_cell": {"a": 7.45, "b": 8.6, "gamma": 90.0}}}, "ground_state": {"method": "r²SCAN+rVV10", "program": "dft", "energy_above_hull_meV_per_atom": 3, "magnetic_order": "none"}, "notes_on_the_results": {"notes": ["The crystal has next to no gap, but the slab has one of 0.25 eV, and its Fermi level is taken at the middle of that. So its levels are unreliable, and aren't given as values.", "The remaining notes are on the crystal's structure and ground state.", "The ground state's bands, in r²SCAN+rVV10, touch or overlap only slightly, and that functional can close a real gap."]}, "run_times": {"this_property": ["The learned potential PET-OMat, first guess at the structure, which DFT may not use (8 atoms): 6 s on 4 vCPUs (AMD EPYC).", "The learned potential PET-OMat, screening and relaxations of candidate slabs, 3 runs (at most 112 atoms): from 22 s (1 face) to 3.1 min (13 faces) on 16 vCPUs (AMD EPYC), summing to 4.5 min.", "r²SCAN+rVV10 relaxation in a fixed cell, 3 runs (cell with vacuum, 4 steps): from 32 s to 48 s (both of those: 32 atoms, 25 k-points) on 16 vCPUs (AMD EPYC), summing to 1.9 min.", "r²SCAN+rVV10 single point, 6 runs: from 14 s (8 atoms, 1,001 k-points) to 58 s (32 atoms, 56 k-points, cell with vacuum) on 16 vCPUs (AMD EPYC), summing to 3.7 min.", "r²SCAN+rVV10 single point with band energies (32 atoms, 56 k-points, bands at 16 k-points, cell with vacuum): 71 s on 16 vCPUs (AMD EPYC).", "Together these used 3.0 vCPU-hours.", "These runs were for 3 cuts of its faces together."]}}